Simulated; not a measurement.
{"material": "VPd₃ on AlGaSb₂(001)", "family": "metallic compounds on III–V and II–VI semiconductors", "design": {"semiconductor": "AlGaSb2", "face": "(001)", "contact": "VPd3"}, "name": "VPd₃ on AlGaSb₂(001)", "semiconductor": "AlGaSb2", "semiconductor_face": "(001)", "contact": "VPd3", "contact_structure": "relaxed from COD 2311010", "contact_space_group": "I4/mmm", "spin": "none, so any magnetic order is left out", "terminating_element": null, "segregated_element": null, "method": "Periodic cells of alternating semiconductor and contact, each with two interfaces and its own orientation of the contact, which takes the strain. The learned potential PET-MAD chose each cell's endings and arrangement. Our DFT code then relaxed all but the semiconductor's middle in r²SCAN (PAW, 480 eV). A barrier joins r²SCAN's Fermi level to the bulk's HSE06 band edges through the electrostatic potential in that middle, with spin–orbit coupling in the valence edge. It and the interface energy are means of the cell's two interfaces. The interface energy is against the bulk semiconductor and the strained contact, whose strain energy is the learned potential's, at the chemical potentials given, which are in the middle of any range that is left free, and against the pure element for any added atoms. That with no reservoir has each cell at the potentials that favour it least, of those that the two crystals allow with the difference between the two mixed elements held as given. A relaxation has settled once its forces are under 0.12 eV/Å and the next step promises under 0.03 eV, or once they are under 0.35 eV/Å and two steps have gained under 0.03 eV.", "check_against_measurements": {"summary": "This method failed its comparison with measurements on such contacts. Against 47 published barriers of cleanly laid contacts on III–V crystals, nearly all pure metals and two on an antimony-covered face, it was 0.30 eV off (root mean square), and 0.19 eV too low on average. The difference between two contacts on one crystal was 0.22 eV off, which is worse than the 0.17 eV of predicting none, though the difference between two semiconductors under one metal did beat that. These compounds, the ordered alloys and interface energies are unchecked. So these values are this method's, and aren't known to be a real contact's.", "properties": {}}, "notes": ["every interface is clean and at 0 K; the search lets the outer 3 to 4 Å of each crystal mix, which for a reactive metal can take up most or all of the contact, as that may be only 11 Å thick", "the search is short and can miss the lowest arrangement, and the barriers have no image lowering or band bending", "the k-mesh is shifted to leave out the zone's centre, so states at a band's very edge aren't sampled; a negative barrier means that the Fermi level lies in the band, and its size is rough", "VASP supplied the band edges' small steps from the k-mesh to the true extrema, and the spin–orbit shift", "the two mixed elements' chemical potentials differ as the energies of formation of AlSb and GaSb do, or as nearly as the contact allows", "AlGaSb₂ is an ordered crystal, which stands for the alloy with equal parts", "a parent compound's calculated gap is 0.2 to 0.4 eV too narrow, so this crystal's is probably narrower than the real alloy's"], "caution": "Some of these results are doubtful; see the notes after them.", "electron_barrier_eV": 0.44, "hole_barrier_eV": 0.41, "hse06_band_gap_eV": 0.85, "interface_energy_J_per_m2": -0.22, "interface_energy_with_no_reservoir_J_per_m2": 0.05, "values_are": "means over the cells", "cells_without_a_result": 0, "barrier_standard_error_eV": 0.14, "barrier_standard_error_is": "from the 0.14 eV by which such a contact's cells usually scatter", "chemical_potentials_against_the_elements_eV": {"Al": -0.3, "Ga": -0.23, "Sb": -0.23, "V": -0.49, "Pd": -0.16}, "cells": [{"contact_face": "(001)", "contact_strains_percent": [1.5, 1.5], "area_angstrom2": 76.0, "formula": "Al20Ga16Pd55Sb32V15", "electron_barrier_eV": 0.44, "hole_barrier_eV": 0.41, "interface_energy_J_per_m2": -0.22, "rough_electron_barriers_at_the_semiconductors_upper_and_lower_faces_from_the_field_in_its_middle_eV": [0.49, 0.38], "depth_of_the_deepest_atom_whose_bonding_differs_from_the_bulks_angstrom": 4.6, "k_mesh": [4, 4, 1], "largest_force_eV_per_angstrom": 0.059, "relaxation_settled": true, "thickest_mixed_layer_angstrom": 2.3, "contact_atoms": 70, "contact_atoms_over_3.6_angstrom_from_the_semiconductors": 30, "structure_from_the_learned_potential": {"lattice_angstrom": [[8.716, 0.0, 0.0], [0.0, 8.716, 0.0], [1.869, 1.526, 38.206]], "species": ["V", "V", "V", "V", "V", "Pd", "Pd", "Pd", "Pd", "Pd", "Pd", "Al", "Al", "Pd", "Pd", "Pd", "Pd", "Pd", "Al", "Pd", "Pd", "Al", "Pd", "Sb", "Sb", "Sb", "Sb", "Ga", "Ga", "Ga", "Ga", "Sb", "Sb", "Sb", "Sb", "Al", "Al", "Al", "Al", "Sb", "Sb", "Sb", "Sb", "Ga", "Ga", "Ga", "Ga", "Sb", "Sb", "Sb", "Sb", "Al", "Al", "Al", "Al", "Sb", "Sb", "Sb", "Sb", "Ga", "Ga", "Ga", "Ga", "Sb", "Sb", "Sb", "Sb", "Al", "Al", "Al", "Al", "Sb", "Sb", "Sb", "Sb", "Ga", "Ga", "Ga", "Ga", "Sb", "Pd", "Sb", "Sb", "Sb", "Pd", "Pd", "Pd", "Al", "Pd", "Pd", "Pd", "Al", "Al", "Al", "Pd", "Pd", "Pd", "Pd", "Pd", "Pd", "Pd", "Pd", "Pd", "V", "V", "V", "V", "V", "Pd", "Pd", "Pd", "Pd", "Pd", "Pd", "Pd", "Pd", "Pd", "Pd", "V", "V", "V", "V", "V", "Pd", "Pd", "Pd", "Pd", "Pd", "Pd", "Pd", "Pd", "Pd", "Pd", "Pd", "Pd", "Pd", "Pd", "Pd"], "cartesian_positions_angstrom": [[0.044, 2.141, -13.765], [6.78, 5.893, -13.717], [5.387, 0.58, -13.745], [1.693, 7.442, -13.722], [3.675, 4.019, -13.675], [7.831, 8.43, -13.62], [2.654, 1.32, -13.592], [6.209, 3.195, -13.588], [4.264, 6.73, -13.546], [1.212, 4.491, -13.246], [8.582, 6.478, -12.038], [7.808, 4.09, -11.841], [3.574, 8.532, -11.76], [7.211, 1.528, -11.71], [5.222, 4.918, -11.736], [4.521, 2.16, -11.72], [6.017, 7.681, -11.68], [1.038, 0.287, -11.621], [2.068, 2.71, -11.586], [2.622, 6.286, -11.345], [0.954, 4.377, -10.109], [6.139, 3.123, -9.962], [7.117, 5.455, -9.686], [0.619, 7.055, -9.594], [8.738, 1.928, -9.534], [4.599, 6.472, -9.456], [3.803, 2.162, -9.11], [0.03, 0.044, -7.605], [-0.033, 4.434, -7.797], [4.366, -0.085, -7.758], [4.351, 4.41, -7.705], [6.537, 8.716, -6.152], [6.537, 4.358, -6.152], [2.179, 0.0, -6.152], [2.179, 4.358, -6.152], [6.537, 6.537, -4.608], [6.537, 2.179, -4.608], [2.179, 6.537, -4.608], [2.179, 2.179, -4.608], [8.716, 6.537, -3.064], [0.0, 2.179, -3.064], [4.358, 6.537, -3.064], [4.358, 2.179, -3.064], [0.0, 0.0, -1.532], [0.0, 4.358, -1.532], [4.358, 0.0, -1.532], [4.358, 4.358, -1.532], [6.537, 8.716, 0.0], [6.537, 4.358, 0.0], [2.179, 0.0, 0.0], [2.179, 4.358, 0.0], [6.537, 6.537, 1.544], [6.537, 2.179, 1.544], [2.179, 6.537, 1.544], [2.179, 2.179, 1.544], [8.716, 6.537, 3.088], [0.0, 2.179, 3.088], [4.358, 6.537, 3.088], [4.358, 2.179, 3.088], [0.0, 0.0, 4.62], [0.0, 4.358, 4.62], [4.358, 0.0, 4.62], [4.358, 4.358, 4.62], [6.537, 8.716, 6.152], [6.537, 4.358, 6.152], [2.179, 0.0, 6.152], [2.179, 4.358, 6.152], [6.507, 6.527, 7.685], [6.517, 2.19, 7.666], [2.139, 6.554, 7.674], [2.245, 2.157, 7.742], [8.69, 2.041, 9.187], [4.308, 6.62, 9.206], [-0.028, 6.518, 9.24], [4.446, 2.196, 9.347], [8.613, 4.246, 10.644], [5.085, 8.687, 10.786], [4.22, 4.493, 10.81], [8.386, 8.642, 10.891], [2.047, 3.673, 12.415], [6.666, 8.145, 12.699], [6.951, 2.225, 12.715], [5.653, 5.614, 12.854], [3.299, 0.133, 12.864], [0.756, 0.984, 12.908], [8.27, 4.742, 13.021], [2.774, 6.163, 13.158], [0.306, 7.235, 13.409], [2.683, 2.259, 14.744], [4.577, 7.468, 14.872], [6.185, 3.762, 14.893], [5.317, 1.234, 14.957], [0.125, 2.924, 14.956], [3.699, 4.63, 15.015], [7.835, 0.542, 15.053], [7.207, 6.456, 15.072], [1.134, 5.341, 15.157], [1.86, 8.156, 15.168], [4.469, 2.849, 16.79], [1.003, 1.35, 16.842], [2.97, 6.315, 16.829], [7.985, 4.514, 16.857], [6.185, 8.232, 16.878], [0.128, 7.284, 16.903], [3.606, 0.289, 17.022], [5.467, 5.571, 17.018], [7.104, 2.059, 17.123], [1.916, 3.75, 17.108], [2.771, 2.034, 18.877], [8.008, 0.296, 18.822], [4.524, 7.279, 18.838], [1.041, 5.553, 18.771], [6.246, 3.805, 18.841], [0.161, 2.927, 18.903], [5.36, 1.187, 18.866], [1.895, 8.142, 18.764], [7.15, 6.41, 18.809], [3.67, 4.641, 18.836], [2.769, 6.386, 20.762], [8.027, 4.701, 20.751], [4.524, 2.927, 20.771], [1.035, 1.131, 20.739], [6.234, 8.157, 20.742], [1.918, 3.855, 20.753], [7.112, 2.054, 20.742], [3.605, 0.238, 20.766], [0.195, 7.262, 20.749], [5.397, 5.558, 20.754], [3.672, 4.639, 22.667], [0.166, 2.948, 22.61], [5.374, 1.17, 22.625], [1.888, 8.122, 22.736], [7.119, 6.432, 22.652], [1.092, 5.564, 22.745], [6.279, 3.807, 22.68], [2.768, 2.032, 22.626], [7.973, 0.312, 22.628], [4.476, 7.238, 22.735]]}, "structure_relaxed_in_r2scan": {"lattice_angstrom": [[8.716, 0.0, 0.0], [0.0, 8.716, 0.0], [1.891, 1.513, 38.188]], "species": ["V", "V", "V", "V", "V", "Pd", "Pd", "Pd", "Pd", "Pd", "Pd", "Al", "Al", "Pd", "Pd", "Pd", "Pd", "Pd", "Al", "Pd", "Pd", "Al", "Pd", "Sb", "Sb", "Sb", "Sb", "Ga", "Ga", "Ga", "Ga", "Sb", "Sb", "Sb", "Sb", "Al", "Al", "Al", "Al", "Sb", "Sb", "Sb", "Sb", "Ga", "Ga", "Ga", "Ga", "Sb", "Sb", "Sb", "Sb", "Al", "Al", "Al", "Al", "Sb", "Sb", "Sb", "Sb", "Ga", "Ga", "Ga", "Ga", "Sb", "Sb", "Sb", "Sb", "Al", "Al", "Al", "Al", "Sb", "Sb", "Sb", "Sb", "Ga", "Ga", "Ga", "Ga", "Sb", "Pd", "Sb", "Sb", "Sb", "Pd", "Pd", "Pd", "Al", "Pd", "Pd", "Pd", "Al", "Al", "Al", "Pd", "Pd", "Pd", "Pd", "Pd", "Pd", "Pd", "Pd", "Pd", "V", "V", "V", "V", "V", "Pd", "Pd", "Pd", "Pd", "Pd", "Pd", "Pd", "Pd", "Pd", "Pd", "V", "V", "V", "V", "V", "Pd", "Pd", "Pd", "Pd", "Pd", "Pd", "Pd", "Pd", "Pd", "Pd", "Pd", "Pd", "Pd", "Pd", "Pd"], "cartesian_positions_angstrom": [[0.055, 2.15, -13.759], [6.806, 5.902, -13.744], [5.359, 0.586, -13.747], [1.671, 7.443, -13.723], [3.658, 4.01, -13.658], [7.805, 8.44, -13.624], [2.618, 1.328, -13.581], [6.18, 3.213, -13.585], [4.264, 6.729, -13.545], [1.226, 4.475, -13.199], [8.569, 6.5, -12.019], [7.782, 4.097, -11.884], [3.569, 8.523, -11.811], [7.196, 1.548, -11.698], [5.195, 4.922, -11.718], [4.481, 2.152, -11.715], [6.028, 7.674, -11.691], [1.015, 0.275, -11.625], [2.046, 2.666, -11.556], [2.608, 6.315, -11.358], [0.922, 4.374, -10.142], [6.122, 3.128, -10.012], [7.11, 5.467, -9.705], [0.669, 7.037, -9.565], [8.726, 1.927, -9.548], [4.562, 6.453, -9.474], [3.804, 2.173, -9.099], [0.026, 0.049, -7.613], [-0.015, 4.457, -7.809], [4.378, -0.09, -7.774], [4.347, 4.432, -7.701], [6.537, 8.716, -6.152], [6.537, 4.358, -6.152], [2.179, 0.0, -6.152], [2.179, 4.358, -6.152], [6.537, 6.537, -4.608], [6.537, 2.179, -4.608], [2.179, 6.537, -4.608], [2.179, 2.179, -4.608], [8.716, 6.537, -3.064], [0.0, 2.179, -3.064], [4.358, 6.537, -3.064], [4.358, 2.179, -3.064], [0.0, 0.0, -1.532], [0.0, 4.358, -1.532], [4.358, 0.0, -1.532], [4.358, 4.358, -1.532], [6.537, 8.716, 0.0], [6.537, 4.358, 0.0], [2.179, 0.0, 0.0], [2.179, 4.358, 0.0], [6.537, 6.537, 1.544], [6.537, 2.179, 1.544], [2.179, 6.537, 1.544], [2.179, 2.179, 1.544], [8.716, 6.537, 3.088], [0.0, 2.179, 3.088], [4.358, 6.537, 3.088], [4.358, 2.179, 3.088], [0.0, 0.0, 4.62], [0.0, 4.358, 4.62], [4.358, 0.0, 4.62], [4.358, 4.358, 4.62], [6.537, 8.716, 6.152], [6.537, 4.358, 6.152], [2.179, 0.0, 6.152], [2.179, 4.358, 6.152], [6.495, 6.524, 7.701], [6.506, 2.196, 7.678], [2.153, 6.552, 7.686], [2.241, 2.162, 7.754], [8.683, 2.054, 9.204], [4.305, 6.632, 9.245], [-0.023, 6.523, 9.242], [4.434, 2.207, 9.37], [8.633, 4.26, 10.672], [5.074, 8.702, 10.841], [4.221, 4.508, 10.847], [8.412, 8.646, 10.868], [2.03, 3.708, 12.454], [6.74, 8.088, 12.66], [6.896, 2.172, 12.718], [5.686, 5.598, 12.839], [3.283, 0.164, 12.882], [0.76, 0.949, 12.9], [8.234, 4.716, 13.048], [2.825, 6.19, 13.174], [0.339, 7.194, 13.398], [2.621, 2.264, 14.764], [4.592, 7.49, 14.889], [6.195, 3.756, 14.93], [5.27, 1.244, 14.957], [0.115, 2.932, 14.967], [3.726, 4.611, 15.006], [7.767, 0.617, 15.021], [7.257, 6.464, 15.104], [1.175, 5.303, 15.132], [1.834, 8.112, 15.194], [4.447, 2.822, 16.779], [0.974, 1.32, 16.829], [2.996, 6.291, 16.817], [8.01, 4.522, 16.849], [6.204, 8.224, 16.888], [0.13, 7.292, 16.92], [3.592, 0.266, 17.011], [5.493, 5.59, 17.016], [7.105, 2.052, 17.138], [1.929, 3.77, 17.123], [2.767, 2.023, 18.853], [8.013, 0.286, 18.817], [4.526, 7.273, 18.825], [1.048, 5.561, 18.756], [6.25, 3.803, 18.82], [0.164, 2.925, 18.87], [5.355, 1.188, 18.849], [1.904, 8.135, 18.748], [7.149, 6.404, 18.807], [3.674, 4.628, 18.824], [2.77, 6.394, 20.761], [8.017, 4.69, 20.753], [4.528, 2.923, 20.765], [1.046, 1.151, 20.737], [6.241, 8.165, 20.736], [1.906, 3.853, 20.737], [7.118, 2.056, 20.734], [3.611, 0.227, 20.758], [0.204, 7.253, 20.746], [5.391, 5.552, 20.744], [3.67, 4.633, 22.663], [0.168, 2.959, 22.623], [5.371, 1.166, 22.616], [1.89, 8.124, 22.724], [7.116, 6.428, 22.654], [1.107, 5.571, 22.754], [6.279, 3.806, 22.671], [2.764, 2.03, 22.618], [7.975, 0.313, 22.625], [4.469, 7.228, 22.736]]}}], "notes_on_the_results": {"notes": ["in its cell the two crystals have mixed, so the interface isn't abrupt: the barrier there is that of the mixed layer found, and not of the contact's own crystal and face, and the interface energy includes the heat of that reaction, as far as this thin cell and short search let it go", "the search could add or remove atoms at the chemical potentials given, as if from a reservoir, and the interface energy includes what that gained; had the two crystals been their only source, with pure elements left over or the alloy's proportions shifted, the same cells would give 0.05 J/m², or less if those elements reacted in turn", "along (001) this ordered alloy is a stack of pure planes, and the search tried only three of each face's four endings, so which parent compound's layer meets the contact, and a surplus of up to a plane, may come from that limit or from only a slight preference"]}, "run_times": ["structure search with the learned potential PET-MAD (138 atoms): 711 s on 16 vCPUs (Intel Xeon).", "r²SCAN relaxation in our DFT code (138 atoms): 199 s on 16 vCPUs (Intel Xeon).", "r²SCAN single point in our DFT code (138 atoms): 1,145 s on 16 vCPUs (AMD EPYC)."]}